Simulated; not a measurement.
{"formula": "CsBe2NpCl8", "space_group": "R-3", "property": "refractive index and optical absorption", "method": {"name": "r²SCAN+rVV10 by independent particles, moved to HSE06's gap, without excitons, local fields, phonons or spin–orbit coupling", "program": "dft", "known_error": "We have no test on magnets, and in our tests on 54 other crystals with direct gaps over 1.2 eV, it missed the refractive index measured below the gap by 3% on average."}, "notes": ["In a magnet one shift for all transitions is crude, and those within an ion's own shell, which colour many such crystals, are missing. With Np, spin–orbit coupling could lower the edge by anything from almost nothing to about 1.2 eV, and no value from this spectrum is corrected for that. If p, d or f levels of Np form a band edge, spin–orbit coupling mixes them, which can brighten a weak or forbidden transition, though not one that parity forbids, and can shrink the spread between polarisations. r²SCAN+rVV10 misplaces the f levels of Np, so the transitions from or to them are unreliable.", "Spin–orbit coupling, which is left out, splits a partly filled f shell, and may change the gap and this spectrum markedly.", "The onsets share the error of HSE06's gap. We have no test on such magnets, and in our tests on four magnetic dioxides of actinides HSE06 missed the measured gap by 0.3 eV on average.", "Coordinates of k are in the reciprocal axes of the conventional cell.", "The remaining notes are on the crystal's structure and ground state.", "A partly filled 5f shell has several states in r²SCAN, and a calculation can end in one that is up to 0.1 eV per atom above the lowest, with another gap and another ranking of the magnetic orders.", "The ground state's moments on neptunium are the spins alone, without the orbital moments that spin–orbit coupling brings. The real moments on neptunium, and their order, may be quite different, or they may vanish.", "r²SCAN puts the filled 5f levels of neptunium too high and the empty ones too low, so the real gap may be much wider than r²SCAN's, as it was by 1.5 to 2 eV in our tests of three dioxides.", "r²SCAN+rVV10 can choose the wrong magnetic order, or give one to a crystal that really has none."], "caution": "The crystal's structure or ground state is in some doubt; see the notes after the results.", "structure": {"cell": {"a": 6.218, "c": 27.868}, "sites": [["Cs", "3a", 0, 0, 0], ["Be", "6c", 0, 0, 0.253], ["Np", "3b", 0, 0, 0.5], ["Cl", "6c", 0, 0, 0.3223], ["Cl", "18f", 0.0141, 0.3165, 0.7743]], "relaxed_in": "r²SCAN+rVV10", "starting_structure": "a calculated one from the Alexandria database"}, "values": {"refractive_index_at_long_wavelengths": 1.71, "electronic_permittivity": 2.91, "refractive_index_at_589_nm": 1.73, "refractive_index_at_589_nm_by_polarisation": {"across c": 1.72, "along c": 1.74}, "birefringence_at_long_wavelengths": 0.019, "birefringence_at_589_nm": 0.023, "abbe_number": 49, "onset_of_direct_absorption_at_1_per_μm_eV": 5.16, "onset_above_band_gap_eV": 1.28, "onset_of_direct_absorption_at_10_per_μm_eV": 5.3, "direct_absorption_at_589_nm_per_μm": 0, "efficiency_of_an_ideal_solar_cell_0.5_μm_thick_by_direct_absorption_percent": 0.0}, "ground_state": {"method": "r²SCAN+rVV10", "program": "dft", "energy_above_hull_meV_per_atom": 55, "magnetic_order": "ferromagnetic", "kind_of_order_is_decided_in_this_method": false}, "notes_on_the_results": {"notes": ["Every transition is moved up by 1.94 eV, which makes the least direct gap 3.89 eV, as in HSE06. That is also its band gap, to within 0.02 eV.", "The transition across r²SCAN+rVV10's least direct gap, at the zone-boundary point k = (0, 0.5, 1), is forbidden or nearly so: its Kane energy 2|p|²/m is under 0.01 eV. No transition at that point up to 3.0 eV higher has a mean Kane energy of 1 eV.", "Direct absorption that is under 1 per μm, but can still matter in a thick piece, begins at the least direct gap of 3.89 eV.", "Some polarisation reaches 1 per μm at 5.03 eV, and at 5.17 eV all of them do, a spread of 0.14 eV. By axis, it is first reached at 5.17 eV across c and 5.03 eV along c. In between, the strongest absorption falls back to 0.79 per μm, at 5.13 eV.", "Up to 11 eV, the mean ε₂, smoothed by 0.1 eV, has peaks of 1.1 at 5.5 eV and 1.1 at 7.5 eV.", "The remaining notes are on the crystal's structure and ground state.", "The crystal's relaxation moved far from the starting structure.", "The magnetic order is undecided, since the lowest states are too close to rank with confidence."]}, "run_times": {"this_property": ["HSE06 single point with band energies, 2 runs (12 atoms, 25 k-points, bands at 3 k-points, spin-polarised): 2.2 to 2.7 min each on 16 vCPUs (Intel Xeon).", "PBEsol+U single point, 2 runs (12 atoms, 16 k-points, spin-polarised): 10 to 33 s each on 4 vCPUs (Intel Xeon).", "PBEsol+U search for the lowest filling of the orbitals (12 atoms, 16 k-points, spin-polarised, light settings): 42 s on 4 vCPUs (Intel Xeon).", "r²SCAN+rVV10 single point with independent-particle optics, 2 runs (12 atoms, 200 k-points, spin-polarised): 96 s (1 k-point for the optics, 34 empty bands) and 5.8 min (69 empty bands, k·p interpolation between the k-points) on 16 vCPUs (Intel Xeon).", "Together these used 3.4 vCPU-hours."]}}